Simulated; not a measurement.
{"step": "SiHN(CH3)2* → N(CH3)2* + SiH*", "face": "Mo(110)", "about": "Part of a network of reactions for the thermal atomic layer deposition of Mo on itself. The slab was cut from the crystal at rev-vdW-DF2's lattice (a = 3.149 Å), and is 6.7 Å thick, with its lowest 50% of atoms held. In rev-vdW-DF2's tests of this slab with Cl, CO and an adatom, a finer k-mesh than the energies' moved an energy of adsorption by up to 0.03 eV (1.5%), a wider cell (where the site was the same) by 0.02 eV (0.8%), and more held layers by 0.02 eV (0.9%), where the percentages are of those energies' mean size. ", "method": "Plane-wave PAW DFT in our DFT code. rev-vdW-DF2 made the structures and vibrations, from starts that learned potentials proposed, and r²SCAN+rVV10, optB88-vdW and RPBE are single points on those structures. optB88-vdW is close kin to rev-vdW-DF2, so their agreement shows little, and RPBE has no dispersion, so it binds large fragments too weakly. A star marks what is adsorbed. Each fragment is alone in its cell on a clean face, where a film that grows is crowded and rough. Energies are electronic, with no zero-point energy unless they say so. The slab is Mo64, with its lowest 32 atoms held, in a cell of 1.12 nm² by 25 Å, with a dipole correction. Its k-mesh is 2×2 shifted for structures and 3×3 for energies, which are extrapolated from a Gaussian smearing of 0.2 eV. Each energy had a search for lower electronic states. rev-vdW-DF2's also tested for a magnet, and the other methods have spin only where it found one. Wavenumbers are with the slab held still, so by the reduced mass the stretch of a bond to one of its atoms is too low, by up to about half where that atom is much the lighter. Reactants and products are each at their lowest found, and apart, from runs that aren't among those timed here. Atoms count as bonded within 1.22 times the sum of their covalent radii plus 0.1 Å, and hollows of different stacking aren't told apart.", "search": "The learned potential PET-MAD began 18 scans and 40 guesses with the bonds half made, and refined the lowest, which it also tried at 24 other places. Another learned potential climbed from 32 copies of the lowest tops. DFT tried 3 of the lowest paths, and a lower one may exist. Moves between sites and conformers are taken to be faster than the step. One calculator jumped between all these structures, which is the likely cause of any warning on its trajectory's energy.", "known_errors": ["Against 15 barriers of small molecules on Ru, Rh, Ir and NiAl, derived from measurements (three are those of functionals that match molecular beams, one of them RPBE), the mean absolute error was 0.41 eV (46% of the mean size) in rev-vdW-DF2, 0.50 (55%) in r²SCAN+rVV10, 0.35 (39%) in optB88-vdW and 0.16 (18%) in RPBE. On average rev-vdW-DF2 put the 7 from the gas 0.56 eV (77%) too low, the 5 splittings on the surface 0.29 eV (31%) too low and the 3 recombinations 0.28 eV (22%) too high. In rev-vdW-DF2, 29 differences between them of over 0.2 eV (0.87 on average) were 58% off, and 86% had the right sign. So rev-vdW-DF2 missed our pass mark (0.2 eV and 25%, with differences under 50% off and 85% right in sign). RPBE met it. Trends between faces are barely tested. No measured case had a halogen, a precursor or a large ligand, or was on Mo or a silicide.", "A random 162 steps were searched again on PET-MAD alone, about three times as hard and from another seed. In rev-vdW-DF2 its top was over 0.1 eV lower (about 14% of a typical barrier) in 24, and that much higher in 11. Only 10 of the lower ones were converged saddles that lead to the products, and those were at most 0.5 eV lower.", "As a test of the program alone, VASP made r²SCAN+rVV10 single points on the same structures for 1099 steps of smaller fragments without spin. Its barriers differed from our DFT code's by a mean 0.004 eV (0.6% of their mean size), and by at most 0.03."], "outcome": "The top is a saddle that was converged on DFT's forces, with a negative curvature along its mode. DFT relaxations from its two sides gave the structures before and after it. Those could stop at 0.05 eV/Å, so either may be a shelf and no true minimum.", "top_above_the_reactants_eV": {"rev-vdW-DF2": 0.41, "r²SCAN+rVV10": 0.48, "optB88-vdW": 0.39, "RPBE": 0.8, "range": "0.41 eV, 79% of their mean size (0.09 eV without RPBE)"}, "reaction_energy_eV": {"rev-vdW-DF2": -0.37, "r²SCAN+rVV10": -0.4, "optB88-vdW": -0.38, "RPBE": 0.1, "range": "0.50 eV, 160% of their mean size (0.03 eV without RPBE)", "signs": "differ, but only by RPBE's"}, "rates": {"about": "By transition-state theory, at kT/h over the highest in free energy of the top and the two sides, with no tunnelling, diffusion or count of equivalent paths. Where two fragments meet, a constant is per site, and is to be multiplied by both coverages. The adsorbate's atoms vibrate harmonically on a rigid slab, with imaginary modes and those under 50 cm⁻¹ raised to that, which understates the entropy of what is loosely bound.", "°C": [200, 300, 400], "forward": {"rev-vdW-DF2_zero_point_change_to_the_top_eV": -0.04, "rev-vdW-DF2_prefactor_over_the_top_at_300_°C_per_s": "5.2e+11", "log10_rate_constant_per_s": {"rev-vdW-DF2": [7.7, 8.4, 8.9], "r²SCAN+rVV10": [7.0, 7.9, 8.5], "optB88-vdW": [7.9, 8.6, 9.1], "RPBE": [3.6, 5.0, 6.0], "range": [4.3, 3.6, 3.1], "range_without_RPBE": [0.9, 0.7, 0.6]}}, "backward": {"rev-vdW-DF2_zero_point_change_to_the_top_eV": 0.01, "rev-vdW-DF2_prefactor_over_the_top_at_300_°C_per_s": "8.0e+12", "log10_rate_constant_per_s": {"rev-vdW-DF2": [4.4, 5.9, 7.0], "r²SCAN+rVV10": [3.4, 5.1, 6.2], "optB88-vdW": [4.5, 6.0, 7.0], "RPBE": [5.3, 6.6, 7.6], "range": [1.9, 1.5, 1.4], "range_without_RPBE": [1.1, 0.9, 0.8]}}}, "in_rev-vdW-DF2": {"apart": {"SiHN(CH3)2*": "Si to 4 Mo; H to 1 Mo", "N(CH3)2*": "N to 2 Mo", "SiH*": "Si to 4 Mo"}, "along_the_path": {"before": {"eV_against_the_top_on_the_structures_mesh": -0.22, "parting_N5–Si10_Å": 1.89, "bonded": "N to 1 Mo; Si to 4 Mo"}, "top": {"eV_against_the_top_on_the_structures_mesh": 0.0, "parting_N5–Si10_Å": 2.48, "bonded": "N to 1 Mo; Si to 4 Mo"}, "after": {"eV_against_the_top_on_the_structures_mesh": -0.86, "parting_N5–Si10_Å": 3.6, "bonded": "N to 2 Mo; Si to 4 Mo"}}, "at_the_top": {"bonds_to_the_slab_Å": {"N5–Mo(s)": [2.07], "Si10–Mo(s)": [2.48, 2.48, 2.7, 2.89]}, "own_bonds_Å": {"C1–N5": 1.46, "N5–C6": 1.46, "Si10–H11": 1.5}, "bader_charge_e": -0.54, "bader_charges_e": {"C1": 0.31, "N5": -1.07, "C6": 0.31, "Si10": 0.5}, "work_function_eV": {"clean": 4.84, "with_it": 4.31}, "d_band_centre_of_the_bonded_atoms_when_clean_eV": -0.21, "largest_move_of_a_slab_atom_Å": 0.26, "wavenumbers_cm-1": "106i 59 98 116 180 199 222 263 278 290 350 429 509 636 905 1003 1047 1086 1114 1184 1365 1383 1394 1414 1415 1430 2071 2856 2859 2913 2917 2958 2959", "structure_Å": "C1 0.00 0.00 3.09; H2 0.87 0.49 2.62; H3 -0.82 0.75 3.17; H4 0.28 -0.31 4.12; N5 -0.44 -1.15 2.31; C6 -1.38 -1.95 3.09; H7 -2.36 -1.43 3.17; H8 -1.00 -2.11 4.12; H9 -1.55 -2.93 2.62; Si10 1.55 -2.56 1.85; H11 1.61 -2.60 3.35; Mo(s) -0.23 -1.30 0.26; Mo(s) 3.41 -3.87 0.07; Mo(s) 2.54 -1.25 -0.01; Mo(s) 0.64 -3.93 -0.01"}}, "run_times": ["a search for a fragment's poses with the learned potential PET-MAD (75 atoms): 498 s on 16 vCPUs (AMD EPYC).", "a search for a step's saddles with the learned potential PET-MAD (75 atoms): 1,271 s on 16 vCPUs (AMD EPYC).", "rev-vdW-DF2 search for a saddle and its ends in our DFT code, with the learned potential PET-MAD choosing the steps (75 atoms): 1,258 s on 16 vCPUs (AMD EPYC).", "rev-vdW-DF2 relaxation of a slab in our DFT code (64 atoms): 29 s on 16 vCPUs (AMD EPYC).", "rev-vdW-DF2 single point on a slab in our DFT code, with a search for lower electronic states, 3 runs (64 to 75 atoms): 20 to 396 s each on 16 vCPUs (AMD EPYC).", "r²SCAN+rVV10 single point on a slab in our DFT code, with a search for lower electronic states, 2 runs (64 to 75 atoms): 166 to 255 s each on 16 vCPUs (AMD EPYC).", "optB88-vdW single point on a slab in our DFT code, with a search for lower electronic states, 2 runs (64 to 75 atoms): 41 to 70 s each on 16 vCPUs (AMD EPYC).", "RPBE single point on a slab in our DFT code, with a search for lower electronic states, 2 runs (64 to 75 atoms): 45 to 74 s each on 16 vCPUs (AMD EPYC).", "searches for saddles and their ends with a learned potential, and not DFT (75 atoms): 17 s on one shared H100.", "rev-vdW-DF2 force constants of an adsorbate by finite differences in our DFT code, 2 runs (75 atoms): 1,035 to 1,054 s each on 16 vCPUs (AMD EPYC)."]}